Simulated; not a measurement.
{"series": "Guests put into the same voids of amorphous Ru₄₆W₂₈N₂₆, in which only the guest changes", "guest": "Ta", "host": "amorphous Ru₄₆W₂₈N₂₆", "what": "One extra Ta atom, put in turn into each cell's roomiest void and the roomiest that lies 4.5 Å or more from that, and the lowest way that was found out of the place in which it comes to rest. That can be the site of a host atom, which it has pushed away. These are single hops, often uphill or with neighbours moving too, and not a path across the film.", "method": "Plane-wave PAW DFT in our DFT code, in neutral cells at the host's own lattice, with a Gaussian smearing of 0.1 eV and no vibrational terms. r²SCAN relaxed the atoms to about 0.025 eV/Å, and ran climbing-image elastic bands to 0.06, at the one k-point (¼, ¼, ¼) and without the program's default test that a top has only one unstable direction. Its energies are single points with a search for lower electronic states, on a shifted 2×2×2 mesh, with a smooth cutoff centred on 510 eV, and are extrapolated to no smearing. PBEsol and RPBE have the same structures, scaled to the host's volume in that functional, with no relaxation or search of their own, so a very low barrier can come out negative. They start from r²SCAN's state, or for a foreign guest from V to Ni afresh, with a moment on it.", "search": "The learned potential PET-MAD-S 1.6 let the guest fall, up to six times, to any lower state that it found within 2 Å or behind a barrier under 0.3 eV. It then pulled it in up to 16 directions until it rested in a well 2 Å or more away, and relaxed up to six of those paths. r²SCAN ran up to four of the lowest. From r²SCAN's start, another learned potential then made bands to up to 32 points around the guest, and r²SCAN ran up to three of the lowest. Where r²SCAN met a lower start, both searches proposed again from there, for up to six rounds in all. r²SCAN's lowest band from the last start that moves the guest 1.8 Å or more is given, with any that ends in a well preferred. In 2 of the voids a like guest's result pointed to a much lower path or site, so its path, or its whole structure with this guest in its place, was tried too, with more rounds from any lower start. ", "definitions": "The solution energy is the cell's with the guest, less the host's and that of an atom of the guest's element. Where the host relaxed to a lower state once the guest was taken out, that state is the reference (host_settled_by_eV). The barrier is the path's top over its start, and the top over the element is the sum of those two. Any settling of the glass along the path counts in its top and end. Where the guest's resting place includes the chief moves of a still lower state, which the same cell reached once a guest was taken out in another run, that one is the reference (host_settled_in_another_run_by_eV). An element's reference is its crystal, relaxed in each functional: body-centred cubic Ta. A rate is (kT/h) exp(−barrier/kT), with that prefactor assumed, for a guest that is already at the start. It ignores the hop back, and so is no rate of diffusion. Neighbours lie within 0.45 Å of the sum of the two covalent radii. Charges and volumes are Bader's, and are null where the program warned of unstable basins at or beside the guest, and for Be, whose charges proved erratic. Moments are Hirshfeld's, and in a host that is otherwise no magnet a small one on the cell alone may be an artefact. atoms_near lists those within 3.6 Å of the guest, by their x, y and z from it in Å. band is at the one k-point, and gives each image's distance of the guest from its start in Å, and its energy in eV. Of the other bands, an unfinished one was usually stopped as too high, so its top is no saddle, and one to no well ends under 0.05 eV below its top. band's_warnings are the program's own codes. estimated_change_at_a_relaxed_volume_eV comes from the pressures and the bulk modulus, and isn't included in any value.", "lab_check": "This missed its check. It rests on three loose measurements of Cu's activation energy, with a mark of 25% on average. The last probably includes the energy of solution, and our mean top over the element is 58% under it. We found no value that we could use for amorphous Ta–N, Ta–Si–N, Ti–Si–N, W–N or a carbide. In 32 scored cases in metallic glasses the same barrier was on average 53% off, and too low in all. So these single hops' barriers and rates shouldn't be taken for those of long-range diffusion. No solution energy was checked.", "known_errors": "Sites differ, so in nitrides and carbides a case's mean solution energy has a standard error of about 0.24 eV (34% of its typical size), and its mean barrier one of 0.23 eV (18%). In other hosts those are 0.16 eV (26%) and 0.18 eV (16%). A missed path leaves a barrier too high, and a missed site leaves a solution energy too high and usually its barrier too low. A settling of the glass that no run exposed counts as binding, and leaves a solution energy too low. The later rounds of the search lowered the first round's top by over 0.1 eV in 161 of 791 voids. In 5% of hops the motion across the top is chiefly the host's, so the barrier of the guest's own step may differ. In 15 cases, a search twice as hard from another seed moved 90 solution energies by a mean of 0.24 eV (31% of their mean size): 22 down and 14 up by over 0.1 eV, and at worst by 2.0. It moved 88 barriers by a mean of 0.29 eV (22% of their mean size): 22 down and 24 up by over 0.1 eV, and at worst by 2.5. It moved those 15 cases' mean barriers by a mean of 0.16 eV (12% of their mean size). Going from the one k-point to the mesh moved 1309 barriers of voids and vacancies by a mean of 0.05 eV (5% of their mean size), and a 3×3×3 mesh then moved 16 voids' barriers by a mean of 0.02 eV (1% of their mean size). VASP's r²SCAN, on the same structures, differed from 23 barriers by a mean of 0.005 eV (0.5% of their mean size). The test of a top's order left 13 voids' barriers unchanged, 12 of them in metallic glasses. Three more, in trial cells of nitrides, gave no comparison, as the repeat found a lower start. No larger cell was tried.", "the_host": {"cells": "3 periodic cells with no surface, chosen from four or five for a low energy and no strong Bragg peak, though so small a cell can be partly ordered or demixed. Learned potentials quenched them from the melt (NEP89, under 1 GPa, at about 9 and 30 K/ps; PET-MAD-S 1.6 at about 200 K/ps), with springs to keep hot anions from pairing. The learned PET-MAD-S 1.6 annealed each briefly and kept whichever of 400 or more local disturbances, swaps of unlike atoms among them, lowered it, and r²SCAN relaxed it to about zero stress. Such a glass can still settle further, and a deposited film can be more porous, less pure or crystalline.", "atoms_in_a_cell": {"N": 28, "Ru": 50, "W": 30}, "in_r²SCAN_without_spin": {"density_g_cm3": 13.04, "one_cell's_rough_bulk_modulus_GPa": 260, "states_at_the_Fermi_level_per_eV_and_atom": 0.58, "mean_Bader_charges_e": {"N": -1.32, "Ru": -0.07, "W": 1.34}}}, "over_the_voids": {"solution_energy_eV": {"count": 6, "mean": {"r²SCAN": -1.27, "PBEsol": -1.14, "RPBE": -0.95}, "r²SCAN's_range": [-2.37, -0.51], "r²SCAN's_standard_error": 0.27, "methods'_agreement_beyond_0.05_eV": {"on_each_member's_sign": {"agree": 6, "disagree": 0}, "on_each_pair's_order": {"agree": 12, "disagree": 1, "too_close_to_tell": 2}}}, "barrier_eV": {"count": 6, "mean": {"r²SCAN": 1.86, "PBEsol": 1.78, "RPBE": 1.73}, "r²SCAN's_range": [0.98, 2.68], "r²SCAN's_standard_error": 0.25, "methods'_agreement_beyond_0.05_eV": {"on_each_member's_sign": {"agree": 6, "disagree": 0}, "on_each_pair's_order": {"agree": 14, "disagree": 1}}}, "top_over_the_element_eV": {"count": 6, "mean": {"r²SCAN": 0.6, "PBEsol": 0.64, "RPBE": 0.78}, "r²SCAN's_range": [-0.25, 1.76], "r²SCAN's_standard_error": 0.38, "methods'_agreement_beyond_0.05_eV": {"on_each_member's_sign": {"agree": 3, "disagree": 2, "too_close_to_tell": 1}, "on_each_pair's_order": {"agree": 12, "disagree": 3}}}}, "voids": [{"cell": 1, "solution_energy_eV": {"r²SCAN": -2.37, "PBEsol": -1.84, "RPBE": -1.94}, "barrier_eV": {"r²SCAN": 2.12, "PBEsol": 1.96, "RPBE": 1.95}, "top_over_the_element_eV": {"r²SCAN": -0.25, "PBEsol": 0.12, "RPBE": 0.01}, "end_over_start_eV": {"r²SCAN": 1.6, "PBEsol": 1.35, "RPBE": 1.42}, "log10_of_the_hop's_rate_per_s": {"100 °C": {"r²SCAN": -15.8, "PBEsol": -13.6, "RPBE": -13.5, "spread": 2.3}, "400 °C": {"r²SCAN": -2.7, "PBEsol": -1.5, "RPBE": -1.5, "spread": 1.2}}, "in_r²SCAN": {"start's_distance_from_the_void_Å": 0.6, "at_the_start": {"neighbours": {"N": {"count": 4, "shortest_Å": 2.02, "mean_Å": 2.09}, "Ru": {"count": 4, "shortest_Å": 2.62, "mean_Å": 2.85}, "W": {"count": 6, "shortest_Å": 2.87, "mean_Å": 3.21}}, "charge_e": 2.03, "volume_Å³": 11.3, "moment_μB": 0.0, "atoms_near": "N 1.98 -0.20 -0.36; N -0.65 -1.46 -1.29; N -2.09 0.36 -0.01; N 0.03 1.58 -1.48; Ru -1.43 1.52 1.57; Ru 0.39 -0.13 2.79; W 2.01 -1.45 1.44; Ru -0.17 -2.84 0.39; W -2.55 -1.59 -0.41; W -1.98 1.71 -1.55; Ru 2.64 1.42 0.72; W 0.38 3.10 -0.13; N 1.79 -2.69 -0.26; W 0.67 0.93 -3.24"}, "host_atoms_displaced_over_1_Å_at_the_start": {"N": 2}, "rise_in_the_cell's_pressure_on_insertion_GPa": 2.42, "estimated_change_at_a_relaxed_volume_eV": {"solution_energy": -0.1, "barrier": -0.13}, "at_the_top": {"neighbours": {"N": {"count": 2, "shortest_Å": 2.1, "mean_Å": 2.25}, "Ru": {"count": 6, "shortest_Å": 2.49, "mean_Å": 2.66}, "W": {"count": 3, "shortest_Å": 2.72, "mean_Å": 3.05}}, "charge_e": 1.46, "volume_Å³": 13.4, "moment_μB": 0.0, "atoms_near": "N -0.96 1.47 -1.14; N 0.18 -0.82 -2.24; Ru 1.12 -2.05 -0.86; Ru -0.37 -1.16 2.21; Ru 1.45 0.97 1.87; Ru -0.27 2.64 0.53; W -1.83 -0.30 -1.99; Ru -1.61 -2.28 0.14; Ru -1.75 1.05 2.05; W 2.96 -0.17 0.36; W -2.87 1.87 -0.50"}, "moving_most_across_the_top": "W, 5.0 Å from the guest", "at_the_end": {"neighbours": {"N": {"count": 2, "shortest_Å": 2.14, "mean_Å": 2.23}, "Ru": {"count": 8, "shortest_Å": 2.6, "mean_Å": 2.83}, "W": {"count": 3, "shortest_Å": 2.66, "mean_Å": 3.03}}, "charge_e": 1.51, "volume_Å³": 12.8, "moment_μB": 0.0}, "jump_Å": 2.23, "neighbours_left_behind": 7, "other_atoms_that_moved_over_1_Å": [], "band": [[0.0, 0.0], [0.0, 0.02], [0.5, 0.76], [1.2, 2.3], [1.6, 2.19], [1.8, 2.2], [2.0], [2.1, 2.05], [2.2, 1.76], [2.3, 1.79], [2.2, 1.79]], "band's_warnings": ["neb_end_point"], "other_bands'_tops_eV": ["2.53 (unfinished)", "2.60 (unfinished)", "3.02 (unfinished)", "2.96 (unfinished)"], "moved_with_spin": false, "rise_in_the_cell's_pressure_from_start_to_top_GPa": 1.25}}, {"cell": 1, "solution_energy_eV": {"r²SCAN": -1.63, "PBEsol": -1.63, "RPBE": -1.19}, "barrier_eV": {"r²SCAN": 1.38, "PBEsol": 1.25, "RPBE": 1.28}, "top_over_the_element_eV": {"r²SCAN": -0.24, "PBEsol": -0.38, "RPBE": 0.09}, "end_over_start_eV": {"r²SCAN": 0.45, "PBEsol": 0.43, "RPBE": 0.43}, "log10_of_the_hop's_rate_per_s": {"100 °C": {"r²SCAN": -5.8, "PBEsol": -4.0, "RPBE": -4.3, "spread": 1.8}, "400 °C": {"r²SCAN": 2.8, "PBEsol": 3.8, "RPBE": 3.6, "spread": 1.0}}, "in_r²SCAN": {"start's_distance_from_the_void_Å": 0.7, "at_the_start": {"neighbours": {"N": {"count": 4, "shortest_Å": 2.05, "mean_Å": 2.12}, "Ru": {"count": 4, "shortest_Å": 2.43, "mean_Å": 2.79}, "W": {"count": 5, "shortest_Å": 3.04, "mean_Å": 3.28}}, "charge_e": 1.94, "volume_Å³": 12.2, "moment_μB": 0.0, "atoms_near": "N -0.69 -0.82 -1.75; N 1.31 -1.60 -0.12; N -2.09 0.46 0.23; N 0.48 0.36 2.14; Ru 1.15 2.04 -0.63; Ru -1.53 0.32 2.20; Ru -0.92 1.10 -2.55; W -2.61 -1.02 -1.18; Ru 1.02 -0.50 -2.88; W -2.00 2.31 -0.60; W 2.19 1.18 2.08; N -2.50 -2.21 0.70; N 0.47 -2.36 2.48; W 3.20 -1.21 -0.56; W 1.17 -3.24 0.92; N 3.46 0.27 0.80; N 1.91 2.80 1.11"}, "host_atoms_displaced_over_1_Å_at_the_start": {}, "rise_in_the_cell's_pressure_on_insertion_GPa": 1.14, "estimated_change_at_a_relaxed_volume_eV": {"solution_energy": -0.02, "barrier": 0.01}, "at_the_top": {"neighbours": {"N": {"count": 3, "shortest_Å": 2.05, "mean_Å": 2.16}, "Ru": {"count": 5, "shortest_Å": 2.43, "mean_Å": 2.84}, "W": {"count": 5, "shortest_Å": 2.8, "mean_Å": 3.31}}, "charge_e": 1.76, "volume_Å³": 13.0, "moment_μB": 0.0, "atoms_near": "N 0.20 -0.79 1.89; N -0.95 -1.53 -1.01; N 1.12 1.67 1.23; Ru 2.34 0.66 -0.16; Ru -1.52 -0.08 -2.34; W -2.51 1.20 -0.30; Ru -1.78 -0.61 2.26; Ru 1.24 0.82 -2.60; N -2.88 -0.62 0.57; Ru 0.49 -1.68 -2.46; W 1.80 0.20 2.50; N 1.11 -2.95 -0.31; W -0.48 2.58 -2.00; N 3.14 -0.81 1.03; N -1.91 2.75 0.66"}, "moving_most_across_the_top": "Ru, 3.0 Å from the guest", "at_the_end": {"neighbours": {"N": {"count": 3, "shortest_Å": 2.02, "mean_Å": 2.1}, "Ru": {"count": 4, "shortest_Å": 2.72, "mean_Å": 2.77}, "W": {"count": 5, "shortest_Å": 2.8, "mean_Å": 2.98}}, "charge_e": 1.57, "volume_Å³": 13.6, "moment_μB": 0.0}, "jump_Å": 2.64, "neighbours_left_behind": 8, "other_atoms_that_moved_over_1_Å": ["Ru 1.3"], "band": [[0.0, 0.0], [0.2, 0.34], [0.5, 0.31], [0.8, 0.88], [1.2, 1.32], [1.3, 0.84], [1.4, 1.03], [1.6, 1.17], [2.2, 0.93], [2.5, 0.58], [2.6, 0.3]], "other_bands'_tops_eV": ["1.55", "1.55 (unfinished)", "1.64 (unfinished)", "1.82 (unfinished)", "1.92 (unfinished)"], "moved_with_spin": false, "rise_in_the_cell's_pressure_from_start_to_top_GPa": -0.45}}, {"cell": 2, "solution_energy_eV": {"r²SCAN": -0.91, "PBEsol": -0.42, "RPBE": -0.73}, "barrier_eV": {"r²SCAN": 2.68, "PBEsol": 2.18, "RPBE": 2.49}, "top_over_the_element_eV": {"r²SCAN": 1.76, "PBEsol": 1.75, "RPBE": 1.75}, "end_over_start_eV": {"r²SCAN": 1.8, "PBEsol": 1.21, "RPBE": 1.71}, "log10_of_the_hop's_rate_per_s": {"100 °C": {"r²SCAN": -23.2, "PBEsol": -16.5, "RPBE": -20.7, "spread": 6.7}, "400 °C": {"r²SCAN": -6.9, "PBEsol": -3.2, "RPBE": -5.5, "spread": 3.7}}, "in_r²SCAN": {"start's_distance_from_the_void_Å": 1.1, "at_the_start": {"neighbours": {"N": {"count": 2, "shortest_Å": 2.02, "mean_Å": 2.04}, "Ru": {"count": 7, "shortest_Å": 2.58, "mean_Å": 2.89}, "W": {"count": 4, "shortest_Å": 2.98, "mean_Å": 3.14}}, "charge_e": 1.7, "volume_Å³": 12.7, "moment_μB": 0.0, "atoms_near": "N 1.39 -0.16 -1.45; N -1.86 0.17 -0.89; Ru -1.97 1.42 0.88; Ru 0.34 -2.50 0.92; Ru -0.03 -0.45 2.65; Ru 0.04 2.79 -0.18; Ru 2.56 -1.16 -0.02; W 1.35 1.73 -2.01; W 0.97 -2.08 -1.99; W 0.42 2.13 2.26; Ru 2.38 0.58 2.16; Ru 2.81 1.90 -0.07; W -2.40 -1.42 -1.96; N -0.61 -2.33 2.67"}, "host_atoms_displaced_over_1_Å_at_the_start": {"N": 4, "Ru": 1, "W": 1}, "rise_in_the_cell's_pressure_on_insertion_GPa": 4.39, "estimated_change_at_a_relaxed_volume_eV": {"solution_energy": -0.33, "barrier": 0.12}, "at_the_top": {"neighbours": {"N": {"count": 3, "shortest_Å": 2.03, "mean_Å": 2.34}, "Ru": {"count": 7, "shortest_Å": 2.4, "mean_Å": 2.9}, "W": {"count": 3, "shortest_Å": 2.75, "mean_Å": 3.05}}, "charge_e": 1.73, "volume_Å³": 12.3, "moment_μB": 0.0, "atoms_near": "N 0.17 -0.24 -2.01; N -1.63 -1.45 -0.18; Ru -0.70 2.16 0.79; Ru -1.63 -0.35 1.97; Ru 2.62 0.09 0.55; W 1.85 -1.39 -1.48; N 0.91 -2.64 -0.06; Ru -1.97 -0.56 -2.03; W 0.96 0.13 2.77; Ru 1.46 2.61 -0.44; Ru -1.45 2.47 -1.74; Ru -3.05 1.46 0.13; W 0.72 1.56 -3.01"}, "moving_most_across_the_top": "the guest", "at_the_end": {"neighbours": {"N": {"count": 3, "shortest_Å": 2.06, "mean_Å": 2.18}, "Ru": {"count": 7, "shortest_Å": 2.55, "mean_Å": 2.79}, "W": {"count": 5, "shortest_Å": 2.86, "mean_Å": 3.35}}, "charge_e": 1.75, "volume_Å³": 12.1, "moment_μB": 0.0}, "jump_Å": 2.51, "neighbours_left_behind": 7, "other_atoms_that_moved_over_1_Å": ["Ru 2.2", "N 1.2", "W 1.1", "N 1.1"], "band": [[0.0, 0.0], [0.0, 0.04], [0.6, 0.87], [0.6, 0.52], [0.5, 0.6], [0.6, 1.02], [0.7, 1.4], [1.0, 2.09], [2.1, 2.77], [2.6, 2.01], [2.5, 1.88]], "other_bands'_tops_eV": ["2.86", "3.08 (unfinished)", "3.18 (unfinished)", "4.03 (unfinished)", "4.14 (unfinished)", "5.10 (unfinished)"], "moved_with_spin": false, "rise_in_the_cell's_pressure_from_start_to_top_GPa": -0.88}}, {"cell": 2, "solution_energy_eV": {"r²SCAN": -0.51, "PBEsol": -0.47, "RPBE": -0.37}, "barrier_eV": {"r²SCAN": 2.24, "PBEsol": 2.43, "RPBE": 2.06}, "top_over_the_element_eV": {"r²SCAN": 1.73, "PBEsol": 1.96, "RPBE": 1.69}, "end_over_start_eV": {"r²SCAN": 1.31, "PBEsol": 1.56, "RPBE": 1.22}, "log10_of_the_hop's_rate_per_s": {"100 °C": {"r²SCAN": -17.4, "PBEsol": -19.9, "RPBE": -15.0, "spread": 4.9}, "400 °C": {"r²SCAN": -3.6, "PBEsol": -5.0, "RPBE": -2.3, "spread": 2.7}}, "in_r²SCAN": {"start's_distance_from_the_void_Å": 1.0, "at_the_start": {"neighbours": {"N": {"count": 3, "shortest_Å": 2.12, "mean_Å": 2.15}, "Ru": {"count": 8, "shortest_Å": 2.59, "mean_Å": 2.85}, "W": {"count": 4, "shortest_Å": 2.87, "mean_Å": 3.23}}, "charge_e": 1.77, "volume_Å³": 11.6, "moment_μB": 0.0, "atoms_near": "N -1.35 0.28 1.62; N -1.48 -0.19 -1.52; N 0.18 -1.89 1.11; Ru 1.97 -0.88 1.44; Ru 0.28 -2.44 -1.01; Ru -2.68 -0.44 0.21; Ru 1.70 1.77 -1.37; Ru 1.67 1.95 1.16; Ru -1.91 1.98 0.82; W -1.10 1.85 -1.90; Ru 2.48 -1.01 -1.15; N 0.73 0.78 -2.79; W -0.05 -0.46 3.04; W -0.35 -0.82 -3.25; Ru -0.03 3.44 -0.18; W -1.52 -2.70 1.83"}, "host_atoms_displaced_over_1_Å_at_the_start": {"N": 2, "W": 2}, "rise_in_the_cell's_pressure_on_insertion_GPa": 2.43, "estimated_change_at_a_relaxed_volume_eV": {"solution_energy": -0.11, "barrier": -0.2}, "at_the_top": {"neighbours": {"N": {"count": 3, "shortest_Å": 2.03, "mean_Å": 2.27}, "Ru": {"count": 7, "shortest_Å": 2.37, "mean_Å": 3.02}, "W": {"count": 6, "shortest_Å": 3.07, "mean_Å": 3.3}}, "charge_e": 1.72, "volume_Å³": 13.2, "moment_μB": 0.0}, "moving_most_across_the_top": "the guest", "at_the_end": {"neighbours": {"N": {"count": 2, "shortest_Å": 2.01, "mean_Å": 2.05}, "Ru": {"count": 6, "shortest_Å": 2.43, "mean_Å": 2.74}, "W": {"count": 4, "shortest_Å": 2.95, "mean_Å": 3.1}}, "charge_e": 1.66, "volume_Å³": 12.2, "moment_μB": 0.0}, "jump_Å": 1.94, "neighbours_left_behind": 8, "other_atoms_that_moved_over_1_Å": ["Ru 1.7", "Ru 1.2"], "band": [[0.0, 0.0], [0.0, 0.09], [0.1, 0.46], [0.3, 1.03], [0.4, 1.62], [0.7, 1.93], [1.2, 2.15], [1.6, 1.85], [1.9, 1.54], [2.0, 1.4], [1.9, 1.35]], "other_bands'_tops_eV": ["2.23", "2.83 (unfinished)", "3.30 (unfinished)", "3.75 (unfinished)"], "moved_with_spin": false, "rise_in_the_cell's_pressure_from_start_to_top_GPa": 1.79}}, {"cell": 3, "doubts": ["Some of these results are doubtful; see the notes after them."], "solution_energy_eV": {"r²SCAN": -0.84, "PBEsol": -1.12, "RPBE": -0.38}, "barrier_eV": {"r²SCAN": 0.98, "PBEsol": 1.1, "RPBE": 0.76}, "top_over_the_element_eV": {"r²SCAN": 0.13, "PBEsol": -0.02, "RPBE": 0.39}, "end_over_start_eV": {"r²SCAN": 0.79, "PBEsol": 0.99, "RPBE": 0.59}, "log10_of_the_hop's_rate_per_s": {"100 °C": {"r²SCAN": -0.3, "PBEsol": -1.9, "RPBE": 2.6, "spread": 4.5}, "400 °C": {"r²SCAN": 5.8, "PBEsol": 4.9, "RPBE": 7.5, "spread": 2.6}}, "host_settled_by_eV": {"r²SCAN": 0.34}, "in_r²SCAN": {"start's_distance_from_the_void_Å": 0.5, "at_the_start": {"neighbours": {"N": {"count": 4, "shortest_Å": 2.14, "mean_Å": 2.29}, "Ru": {"count": 5, "shortest_Å": 2.58, "mean_Å": 2.86}, "W": {"count": 4, "shortest_Å": 2.88, "mean_Å": 2.97}}, "charge_e": 1.73, "volume_Å³": 12.5, "moment_μB": 0.0, "atoms_near": "N 1.97 -0.56 -0.64; N -1.55 1.44 0.54; N 0.90 1.95 -0.52; Ru -2.30 0.17 -1.14; N -0.67 0.15 -2.55; Ru 0.17 -1.99 1.74; Ru 1.41 0.67 -2.24; W -1.85 0.26 2.20; Ru 0.82 0.53 2.75; W 2.70 1.03 0.48; W 1.32 -2.61 -0.46; W -0.90 2.84 -0.83; N -2.65 -1.90 -0.66; N -1.87 -1.71 2.19; Ru -1.12 -3.18 -0.72; N 1.93 2.03 2.01; N 1.16 -2.19 -2.40"}, "host_atoms_displaced_over_1_Å_at_the_start": {"N": 1}, "rise_in_the_cell's_pressure_on_insertion_GPa": 0.18, "estimated_change_at_a_relaxed_volume_eV": {"solution_energy": 0.0, "barrier": -0.11}, "at_the_top": {"neighbours": {"N": {"count": 4, "shortest_Å": 2.03, "mean_Å": 2.25}, "Ru": {"count": 6, "shortest_Å": 2.57, "mean_Å": 2.9}, "W": {"count": 4, "shortest_Å": 2.62, "mean_Å": 3.18}}, "charge_e": 1.71, "volume_Å³": 13.1, "moment_μB": 0.0, "atoms_near": "N -1.71 -0.87 0.66; N -0.21 1.59 -1.38; N 1.70 -0.87 -1.17; Ru -1.95 1.68 0.04; Ru -0.35 -2.45 0.78; W 2.04 -1.44 0.78; N 2.50 0.66 0.49; W 0.78 0.16 -2.75; Ru 1.89 1.99 -1.04; Ru -2.77 -0.80 -0.99; Ru 0.82 -0.73 2.88; Ru 0.81 -2.53 -1.76; N -1.03 2.92 1.66; W -1.97 1.44 -2.57; N -1.08 -0.30 3.37"}, "moving_most_across_the_top": "the guest", "at_the_end": {"neighbours": {"N": {"count": 3, "shortest_Å": 2.08, "mean_Å": 2.12}, "Ru": {"count": 7, "shortest_Å": 2.55, "mean_Å": 3.0}, "W": {"count": 3, "shortest_Å": 2.74, "mean_Å": 2.9}}, "charge_e": 1.64, "volume_Å³": 13.3, "moment_μB": 0.0}, "jump_Å": 2.37, "neighbours_left_behind": 7, "other_atoms_that_moved_over_1_Å": [], "band": [[0.0, 0.0], [0.0, -0.03], [0.0, -0.03], [0.1, 0.03], [0.5, 0.31], [1.0, 0.49], [1.4, 0.65], [1.8, 0.98], [2.4, 0.76]], "band's_warnings": ["neb_end_point"], "other_bands'_tops_eV": ["0.98", "2.35 (unfinished)", "2.57 (unfinished)"], "moved_with_spin": false, "rise_in_the_cell's_pressure_from_start_to_top_GPa": 1.91}, "notes_on_the_results": {"doubts": ["The host settled by 0.3 eV around this guest, so its cell is no longer quite the one that other guests met."]}}, {"cell": 3, "took_the_site_of_a_host_atom": "Ru", "solution_energy_eV": {"r²SCAN": -1.35, "PBEsol": -1.39, "RPBE": -1.1}, "barrier_eV": {"r²SCAN": 1.79, "PBEsol": 1.78, "RPBE": 1.84}, "top_over_the_element_eV": {"r²SCAN": 0.44, "PBEsol": 0.39, "RPBE": 0.74}, "end_over_start_eV": {"r²SCAN": 0.96, "PBEsol": 0.82, "RPBE": 0.97}, "log10_of_the_hop's_rate_per_s": {"100 °C": {"r²SCAN": -11.3, "PBEsol": -11.1, "RPBE": -11.9, "spread": 0.8}, "400 °C": {"r²SCAN": -0.3, "PBEsol": -0.2, "RPBE": -0.6, "spread": 0.4}}, "host_settled_in_another_run_by_eV": {"r²SCAN": 0.37}, "in_r²SCAN": {"start's_distance_from_the_void_Å": 2.1, "at_the_start": {"neighbours": {"N": {"count": 1, "shortest_Å": 1.99, "mean_Å": 1.99}, "Ru": {"count": 7, "shortest_Å": 2.57, "mean_Å": 2.74}, "W": {"count": 4, "shortest_Å": 2.93, "mean_Å": 3.34}}, "charge_e": 1.52, "volume_Å³": 13.4, "moment_μB": 0.0}, "host_atoms_displaced_over_1_Å_at_the_start": {"N": 3, "Ru": 2, "W": 1}, "rise_in_the_cell's_pressure_on_insertion_GPa": 2.39, "estimated_change_at_a_relaxed_volume_eV": {"solution_energy": -0.18, "barrier": 0.08}, "at_the_top": {"neighbours": {"N": {"count": 3, "shortest_Å": 2.12, "mean_Å": 2.36}, "Ru": {"count": 8, "shortest_Å": 2.37, "mean_Å": 2.95}, "W": {"count": 3, "shortest_Å": 2.74, "mean_Å": 2.93}}, "charge_e": 1.6, "volume_Å³": 12.5, "moment_μB": 0.0}, "moving_most_across_the_top": "Ru, 2.4 Å from the guest", "at_the_end": {"neighbours": {"N": {"count": 3, "shortest_Å": 2.06, "mean_Å": 2.15}, "Ru": {"count": 6, "shortest_Å": 2.55, "mean_Å": 2.85}, "W": {"count": 5, "shortest_Å": 2.63, "mean_Å": 3.11}}, "charge_e": 1.63, "volume_Å³": 11.9, "moment_μB": 0.0}, "jump_Å": 2.72, "neighbours_left_behind": 7, "other_atoms_that_moved_over_1_Å": ["Ru 2.5"], "band": [[0.0, 0.0], [0.2, 0.08], [0.5, 0.28], [1.4, 0.52], [1.3, 0.58], [1.5, 0.84], [2.1, 1.72], [2.6, 1.0], [2.6, 0.69], [2.5, 0.61], [2.7, 0.82]], "band's_warnings": ["neb_end_point"], "other_bands'_tops_eV": ["3.07 (unfinished)", "3.11 (unfinished)", "3.30 (unfinished)", "3.99 (unfinished)"], "moved_with_spin": false, "rise_in_the_cell's_pressure_from_start_to_top_GPa": -0.76}}], "run_times": ["a search for paths on the learned potential PET-MAD-S 1.6 (109 atoms): 6,174 s on 16 vCPUs (Intel Xeon).", "r²SCAN relaxations and elastic bands in our DFT code, for a guest in a void, 20 runs (109 atoms): 37 to 145 s each on one H100.", "searches for saddles and their ends with a learned potential, and not DFT, 8 runs (109 atoms): 32 to 106 s each on one shared H100.", "searches for lower electronic states, and single points in r²SCAN, PBEsol and RPBE, in our DFT code, 8 runs (108 to 109 atoms): 35 to 111 s each on one H100.", "a search for paths on the learned potential PET-MAD-S 1.6, 4 runs (109 atoms): 2,112 to 3,979 s each on 4 vCPUs (AMD EPYC, AMD EPYC 9755).", "r²SCAN relaxation of an element's crystal in our DFT code (1 atoms): 11 s on 8 vCPUs (AMD EPYC).", "PBEsol relaxation of an element's crystal in our DFT code (1 atoms): 8 s on 8 vCPUs (AMD EPYC).", "RPBE relaxation of an element's crystal in our DFT code (1 atoms): 9 s on 8 vCPUs (AMD EPYC).", "searches for lower electronic states, and single points in r²SCAN, PBEsol and RPBE, in our DFT code, 2 runs (108 atoms): 39 to 40 s each on one H200."]}